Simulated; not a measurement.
{"formula": "Ag3PdF6", "space_group": "Fmmm", "property": "magnetic ordering temperature, exchange couplings and magnons", "method": {"name": "r²SCAN fit to collinear orders' energies, with a classical Monte Carlo", "program": "The DFT code and UppASD 6.0.2", "known_error": "On insulators in our tests, it came within a quarter of the measured ordering temperature for 8 of 17, and was mostly too high."}, "notes": ["These values belong to the calculated collinear order, which may well not be the real one, and another order would have others.", "The couplings are from the energies of collinear orders, with the relaxed crystal held. 16 runs were made, in cells of up to 40 atoms. The k-meshes have 30 to 72 points.", "The model leaves out anisotropy, which can hold a collinear order against a small gain.", "The Curie–Weiss temperature is much rougher than an ordering temperature, and can have the wrong sign where couplings compete.", "A coupling's neighbours are the number of such pairs that an atom of its first site has, on average.", "With the same couplings, quantum spins S would have mean-field and Curie–Weiss temperatures (S + 1)/S times as large as these classical ones.", "The remaining notes are on the crystal's structure and ground state.", "r²SCAN can choose the wrong magnetic order, or give one to a crystal that really has none."], "caution": "Some of these results are doubtful; see the notes after them.", "structure": {"cell": {"a": 6.893, "b": 8.18, "c": 10.862}, "sites": [["Ag", "4a", 0, 0, 0], ["Ag", "8f", 0.25, 0.25, 0.25], ["Pd", "4b", 0, 0, 0.5], ["F", "8h", 0, 0.263, 0], ["F", "16n", 0.2181, 0, 0.3655]], "relaxed_in": "r²SCAN", "starting_structure": "a calculated one from the Alexandria database"}, "values": {"neel_temperature_K": null, "mean_field_temperature_K": null, "curie_weiss_temperature_K": -10, "model_keeps_the_order": false, "magnon_bandwidth_meV": null, "mean_spins_with_what_they_induce_μB": {"Pd": 1.0}, "chief_couplings": [{"pair": "Pd–Pd", "distance_Å": 5.35, "neighbours": 4, "spins": "opposed", "J_meV": -0.29}, {"pair": "Pd–Pd", "distance_Å": 6.43, "neighbours": 4, "spins": "opposed", "J_meV": -0.18}, {"pair": "Pd–Pd", "distance_Å": 6.89, "neighbours": 2, "spins": "parallel", "J_meV": -0.6}, {"pair": "Pd–Pd", "distance_Å": 8.18, "neighbours": 2, "spins": "parallel", "J_meV": 0.2}]}, "ground_state": {"method": "r²SCAN", "program": "dft", "energy_above_hull_meV_per_atom": 66, "magnetic_order": "antiferromagnetic"}, "notes_on_the_results": {"notes": ["They are fitted to E = −Σ J e·e over pairs of unit vectors, so a positive J favours parallel spins. There are 5 couplings, out to 8.2 Å, which take in those of longer bonds. Of the couplings, 1 is too small to tell from none, and taken as none. The fit misses the energies by 0.12 meV per spin, where those energies span 2.3 meV per spin. So large a misfit could hide weak couplings that matter, so the results are rough.", "All of one atom's couplings add up to: Pd +1.09 meV. In such a sum each counts as positive where it favours this order. In the model, parallel spins lie 1.9 meV per spin above this order, with the structure held.", "Cooled in UppASD, the model ends in a spiral or canted state, 0.44 meV per spin below this order. That gain is 44.3% of the cooled state's energy. In that state the Pd–Pd pairs at 5.35 Å that are opposed in this order have a mean cosine of −0.38, and the Pd–Pd pairs at 6.89 Å that are parallel in this order have a mean cosine of −0.71.", "In a classical Monte Carlo (UppASD) the cooled state orders at 4.5 K, against 7.5 K in mean field. Since that state isn't the collinear order that was calculated, neither of its temperatures is given as a value.", "The remaining notes are on the crystal's structure and ground state.", "Another structure of this formula, one from Alexandria in space group P2_1/c, lies 59 meV per atom below the crystal.", "Without a U, the gap in r²SCAN of a compound with moments on an open d shell can be several times too narrow."]}, "run_times": {"this_property": ["r²SCAN single point, 6 runs (20 atoms, spin-polarised): from 36 s to 52 s (both of those: 72 k-points) on 4 vCPUs (Intel Xeon), summing to 4.6 min.", "r²SCAN single point, 10 runs (spin-polarised): from 13 s (20 atoms, 72 k-points) to 33 s (40 atoms, 45 k-points) on 16 vCPUs, summing to 3.6 min.", "UppASD, classical Heisenberg Monte Carlo temperature scan with the model's ground state (2 spins and 12 couplings per cell, supercells of some thousands of spins): 23 s on 16 vCPUs (AMD EPYC).", "Together these used 81 vCPU-minutes."]}}